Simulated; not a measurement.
{"formula": "C15H12N4", "space_group": "P-1", "property": "effective masses", "method": {"name": "r²SCAN+rVV10 without spin–orbit coupling or phonons, as the bare bands' conductivity masses, averaged over each edge's carriers at 300 K", "program": "The DFT code and BoltzTraP2 26.3.1"}, "notes": ["A carrier's mass is the harmonic mean over directions.", "The distance to the next band is the least at one k-point, among the states within 0.1 eV of the edge.", "Values are capped at 50 mₑ. A heavier mass is only rough, and the interpolation's noise can make it far too light.", "Coordinates of k are in the reciprocal axes of the conventional cell.", "The remaining notes are on the crystal's structure and ground state.", "In a crystal of molecules, the gap in r²SCAN+rVV10 was typically 35 to 45% narrower than by G₀W₀ in our tests."], "caution": "Some of these results are doubtful; see the notes after them.", "values": {"electron_mass_mₑ": 4.2, "electron_masses_by_direction_mₑ": {"at 12° from the normal to the ac plane": 2.1, "at 12° from a": 5.9, "at 5° from the normal to the ab plane": 14}, "electron_density_of_states_mass_mₑ": 3.9, "effective_density_of_conduction_states_at_300_K_per_cm3": 2e+20, "conduction_bottom_at": "zone-boundary point k = (0, 0.5, 0)", "distance_to_the_next_conduction_band_eV": 0.02, "hole_mass_mₑ": 7.0, "hole_masses_by_direction_mₑ": {"at 3° from c": 2.8, "at 5° from the normal to the bc plane": 19, "at 3° from b": "over 50"}, "hole_density_of_states_mass_mₑ": 11, "effective_density_of_valence_states_at_300_K_per_cm3": 9.6e+20, "valence_top_at": "zone-boundary point k = (0, 0.5, 0)", "distance_to_the_next_valence_band_eV": 0.0}, "structure": {"cell": {"a": 6.606, "b": 8.788, "c": 10.667, "alpha": 90.37, "beta": 103.27, "gamma": 99.64}, "sites": [["C", "2i", 0, 0.0255, 0.2505], ["C", "2i", 0.2023, 0.1467, 0.2854], ["C", "2i", 0.2052, 0.9084, 0.785], ["C", "2i", 0.2279, 0.2532, 0.1787], ["C", "2i", 0.232, 0.8065, 0.679], ["C", "2i", 0.2433, 0.1979, 0.0591], ["C", "2i", 0.2374, 0.65, 0.6956], ["C", "2i", 0.2359, 0.4118, 0.195], ["C", "2i", 0.2571, 0.2997, 0.9609], ["C", "2i", 0.253, 0.8638, 0.56], ["C", "2i", 0.2536, 0.5037, 0.0909], ["C", "2i", 0.2616, 0.561, 0.5933], ["C", "2i", 0.2699, 0.4002, 0.6101], ["C", "2i", 0.2692, 0.6677, 0.1071], ["C", "2i", 0.2772, 0.7648, 0.4643], ["H", "2i", 0.0059, 0.0492, 0.6686], ["H", "2i", 0.0091, 0.9516, 0.1701], ["H", "2i", 0.208, 0.2144, 0.3728], ["H", "2i", 0.2116, 0.8437, 0.8725], ["H", "2i", 0.2275, 0.5977, 0.7866], ["H", "2i", 0.2437, 0.0759, 0.0426], ["H", "2i", 0.2321, 0.4642, 0.2869], ["H", "2i", 0.2655, 0.2581, 0.8665], ["H", "2i", 0.2532, 0.9855, 0.5431], ["H", "2i", 0.2957, 0.8075, 0.3716], ["H", "2i", 0.3383, 1.0052, 0.806], ["H", "2i", 0.3362, 0.085, 0.3066], ["N", "2i", 0.2601, 0.4508, 0.9739], ["N", "2i", 0.2769, 0.2711, 0.6264], ["N", "2i", 0.2805, 0.6146, 0.4785], ["N", "2i", 0.286, 0.8001, 0.1218]], "relaxed_in": "r²SCAN+rVV10", "starting_structure": "a measured one from the Crystallography Open Database"}, "ground_state": {"method": "r²SCAN+rVV10", "program": "dft", "energy_above_hull_meV_per_atom": 247, "magnetic_order": "none"}, "notes_on_the_results": {"notes": ["Holes, whose edge lies at the zone-boundary point k = (0, 0.5, 0): 2.75 mₑ at 3° from c, 18.6 at 5° from the normal to the bc plane and 100 at 3° from b, with a harmonic mean of 7.01. Their density-of-states mass, with all bands and valleys, is 11.3 mₑ. At the edge's own wavevector, the next band lies 0.09 eV lower. Among the states within 0.1 eV of the edge, that vertical distance falls to zero.", "HSE06 puts the valence top at zone-boundary point k = (0, 0, 0.5), so the holes' masses may differ from these.", "The remaining notes are on the crystal's structure and ground state.", "Its volume ends 7% smaller than in the measured structure from which it began. The calculation leaves out thermal and zero-point expansion."], "on_the_method": {"known_error": "We have no test on crystals of molecules or on bands as narrow as its electrons' and holes', whose masses depend strongly on the functional, and whose real carriers often hop as small polarons."}}, "run_times": {"this_property": ["r²SCAN+rVV10 single point with band energies, 5 runs (62 atoms, 18 k-points): from 26 s (bands at 50 k-points) to 56 s (bands at 301 k-points) on 16 vCPUs, summing to 3.2 min.", "BoltzTraP2, band interpolation and Boltzmann transport (62 atoms, 11 bands, 570 irreducible k-points): 8 s on 4 vCPUs (AMD EPYC).", "Together these used 51 vCPU-minutes."]}}